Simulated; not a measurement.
{"formula": "GdFeTeO6", "space_group": "P-31c", "property": "relaxed structure and formation energy", "method": {"name": "r²SCAN+U (U = 2.5 eV on Fe)", "program": "dft", "known_error": "On oxides and halides with a U in our tests, it missed measured formation enthalpies by 0.03 eV per atom and volumes by 1% on average. Its competing phases and elements may have used any of our builds. Put on one zero, their energies agreed within 0.13 meV per atom in nine of ten, but about one magnetic run in fifty ended in another state."}, "notes": ["A learned potential took the relaxation's first steps, and DFT finished it. No distortion of lower symmetry was looked for, except any that an order of spins or orbitals brings, so the crystal may be unstable against one.", "The values with spin–orbit coupling rest on a further run, with no atom moved and the spins started along c. All the others leave it out.", "The hull is built from a list of measured and predicted phases of these elements, in the same method. Most of those were relaxed by a learned potential and then loosely by DFT, which in a few left the potential's cell as it was.", "The energies of the metals with a U, and of O₂, F₂ and Cl₂, each have a shift that is fitted to measured formation enthalpies.", "Our list of phases has no other structure of this formula, so none was compared.", "Its gap is called direct or indirect in the zone of the magnetic cell, which is twice as large as the crystal's primitive cell and folds its bands.", "In our tests on oxides, the gap in r²SCAN with a U missed measured ones by 0.5 eV on average, and was about as often too wide as too narrow.", "r²SCAN+U can choose the wrong magnetic order, or give one to a crystal that really has none."], "caution": "Some of these results are doubtful; see the notes after them.", "structure": {"cell": {"a": 5.181, "c": 9.875}, "sites": [["Gd", "2b", 0, 0, 0], ["Fe", "2c", "1/3", "2/3", 0.25], ["Te", "2d", "2/3", "1/3", 0.25], ["O", "12i", 0.0145, 0.371, 0.6408]], "relaxed_in": "r²SCAN+U (U = 2.5 eV on Fe)", "before_relaxation": {"source": "a guess, made by putting other elements into another crystal's structure, and relaxing or resizing it with learned potentials", "space_group": "P-31c", "cell": {"a": 5.103, "c": 9.866}, "sites": [["Gd", "2b", 0, 0, 0], ["Fe", "2c", "1/3", "2/3", 0.25], ["Te", "2d", "2/3", "1/3", 0.25], ["O", "12i", 0.0057, 0.3692, 0.6414]]}}, "values": {"formation_energy_eV_per_atom": -2.166, "energy_above_hull_meV_per_atom": 0, "band_gap_eV": 2.78, "gap_is_direct": false, "least_direct_gap_eV": 2.83, "density_g_per_cm3": 6.32, "volume_Å3_per_atom": 12.76, "magnetic_order": "antiferromagnetic", "kind_of_order_is_decided_in_this_method": false, "net_moment_μB_per_formula_unit": 0.0, "formation_energy_with_spin_orbit_eV_per_atom": -2.158, "band_gap_with_spin_orbit_eV": 2.78, "dimensions_of_bonding": 3, "is_polar": false, "nearest_neighbours_Å": {"Te–O": 1.93, "Fe–O": 2.02, "Gd–O": 2.34}, "neighbours": {"Gd": "6 O at 2.34 Å [GdO₆ octahedron]", "Fe": "6 O at 2.02 Å [FeO₆ octahedron, angles 79 to 94°]", "Te": "6 O at 1.93 Å [TeO₆ octahedron, angles 84 to 93°]", "O": "1 Te at 1.93 Å, 1 Fe at 2.02 Å (Te–O–Fe 98°) and 1 Gd at 2.34 Å"}, "shortest_distances_of_other_pairs_Å": {"Gd–Fe": 3.88}, "lowest_mixture_of_other_formulas": [{"formula": "Fe2TeO6", "space_group": "P4_2/mnm", "share_of_atoms": 0.5, "formation_energy_eV_per_atom": -1.507, "structure_is_from": "the Materials Project"}, {"formula": "Gd2TeO6", "space_group": "P2_12_12_1", "share_of_atoms": 0.5, "formation_energy_eV_per_atom": -2.817, "structure_is_from": "the Materials Project"}], "energy_above_that_mixture_meV_per_atom": -4}, "notes_on_the_results": {"notes": ["Through its 6 O, Gd shares corners with 6 Fe and 6 Te. Through its 6 O, Fe shares edges with 3 Te, and corners with 6 Gd. Through its 6 O, Te shares edges with 3 Fe, and corners with 6 Gd.", "The formation energy is relative to ferromagnetic hcp Gd, Fe's fitted energy, trigonal Te and O₂'s fitted energy.", "The relaxed crystal is itself among the listed phases, one built by analogy with a form of LaFeTeO₆.", "The magnetic order is undecided, since the lowest states are too close to rank with confidence.", "Occupations of the d shells' natural orbitals, out of 1 for each spin, with U = 2.5 eV on Fe: Fe, majority 1.00 × 3, 0.99 × 2 and minority 0.26 × 2, 0.09, 0.08, 0.07."]}, "run_times": {"relaxation_and_ground_state": ["The learned potential PET-OMat, first guess at the structure, which DFT may not use (18 atoms): 10 s on 4 vCPUs (AMD EPYC).", "r²SCAN+U single point, 7 runs (18 atoms, spin-polarised): from 11 s (32 k-points, light settings) to 26 s (48 k-points) on 4 vCPUs (Intel Xeon), summing to 2.0 min.", "r²SCAN+U single point, 7 runs (spin-polarised): from 7 s (36 atoms, 16 k-points, light settings) to 79 s (36 atoms, 128 k-points) on 16 vCPUs, summing to 2.3 min.", "r²SCAN+U relaxation, 2 runs (18 atoms, 48 k-points, spin-polarised): 10 s (6 steps) and 24 s (5 steps) on 16 vCPUs (Intel Xeon).", "r²SCAN+U search for the lowest filling of the orbitals (18 atoms, 12 k-points, spin-polarised, light settings): 58 s on 4 vCPUs (Intel Xeon).", "r²SCAN+U single point with band energies, 4 runs (36 atoms, spin-polarised): from 37 s (16 k-points, bands at 16 k-points) to 5.8 min (128 k-points, bands at 75 k-points) on 16 vCPUs (Intel Xeon), summing to 10 min.", "r²SCAN+U+SOC single point with band energies (36 atoms, 16 k-points, bands at 16 k-points): 65 s on 16 vCPUs (Intel Xeon).", "Together these used 4.0 vCPU-hours."]}}